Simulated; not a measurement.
{"series": "Wet etching by peracetic acid, as an oxidant, with 3 further water molecules: A bond at a corner of a ten-atom cage cut from silicon and capped with H, as on a (111) face", "what_changes": "the centre's groups", "about": "These values are gathered from the members' own records, and the series may have further members that aren't given here. A pair of members is compared in the methods that have both. The methods disagree on it if two put it in opposite orders, each by more than any stated margin, and it's otherwise too close to tell if one is within that margin. Signs are counted likewise. A percentage is null where the mean size is within the margin. Agreement between methods doesn't show that they're right.", "quantities": [{"quantity": "the free-energy barrier at 25 °C, in kJ/mol, as the largest rise from the separate reactants, their complex or an intermediate", "methods_and_checks": ["Each cluster is a free molecule, whose name gives the bond that breaks after a dash, or as atoms 1 and 2 of its SMILES, and one step's rate isn't a film's etch rate. The functionals' values are def2-TZVPD single points by PySCF 2.15.1, in SMD water unless another continuum is named, on B3LYP-D4's structures, which a learned potential proposed, and with B3LYP-D4's vibrations. Any CCSD(T) is Psi4 1.11's DLPNO, with MP2's correction to the basis limit and ωB97M-V's solvation. The separate reactants are the cluster alone, and the etchant with its waters, each at 1 mol/L but for water, which is pure. Every method's barrier is along the path whose top is the lowest found by ωB97M-V, though it may start from a minimum beside that path, and every method's highest free energy is on that same path, which needn't be the lowest by the other methods. These calculations missed their check against measurements. ωB97M-V's barriers are 13 kJ/mol (17%) off on average for molecules in water, and order 49 of 53 clearly different pairs rightly, but its differences are about as far off as the measured ones are large. Against films' etch rates it's 27 kJ/mol (30%) off for Si, Ge and their compounds, and 44 (54%) too low for metals' oxides. It orders only 24 of 35 clear pairs of films rightly, and wrongly makes nitride faster than silica in dilute HF, and Ge slower than Si in H₂O₂.", "In our oxidations by peroxides, ωB97M-V is on average 14 kJ/mol (about 12% of the barrier) above CCSD(T) at 100 highest saddles whose O–O is over 1.7 Å, by up to 49, but on average level with it at 292 shorter ones. So a barrier with a long O–O is probably too high, and its choice between two mechanisms with unlike O–O lengths is unreliable.", "The products' complex is the lowest oxidised form that was found, which may lie further steps beyond the last saddle."], "members": [{"member": "SiH–Si at a corner of a ten-atom cage cut from silicon and capped with H, as on a (111) face", "note": "Oxidation in one step.", "ωB97M-V": 121.4, "PBE0-D3(BJ)": 106.0, "r²SCAN-D4": 77.2, "LC-ωPBE-D3(BJ)": 142.5, "ωB97M-V in C-PCM": 140.1}, {"member": "Si(OH)–Si at a corner of a ten-atom cage cut from silicon and capped with H, as on a (111) face", "note": "Oxidation in several steps.", "ωB97M-V": 88.8, "PBE0-D3(BJ)": 81.4, "r²SCAN-D4": 65.6, "LC-ωPBE-D3(BJ)": 110.2, "ωB97M-V in C-PCM": 96.1}, {"member": "SiF–Si at a corner of a ten-atom cage cut from silicon and capped with H, as on a (111) face", "note": "Oxidation in several steps.", "ωB97M-V": 85.5, "PBE0-D3(BJ)": 74.7, "r²SCAN-D4": 62.8, "LC-ωPBE-D3(BJ)": 104.0, "ωB97M-V in C-PCM": 107.7}], "agreement": {"margin": 4.0, "all methods": {"on_each_member's_sign": {"agree": 3, "disagree": 0}, "on_each_pair's_order": {"agree": 2, "disagree": 1}}, "PBE0-D3(BJ) against ωB97M-V": {"on_each_member's_sign": {"agree": 3, "disagree": 0}, "on_each_pair's_order": {"agree": 2, "disagree": 0, "too_close_to_tell": 1}, "mean_difference": -11.2, "mean_absolute_difference_as_percent_of_the_mean_size": 11.4, "mean_absolute_difference_in_changes_between_members_as_percent_of_their_mean_size": 22.3}, "r²SCAN-D4 against ωB97M-V": {"on_each_member's_sign": {"agree": 3, "disagree": 0}, "on_each_pair's_order": {"agree": 2, "disagree": 0, "too_close_to_tell": 1}, "mean_difference": -30.0, "mean_absolute_difference_as_percent_of_the_mean_size": 30.5, "mean_absolute_difference_in_changes_between_members_as_percent_of_their_mean_size": 59.9}, "LC-ωPBE-D3(BJ) against ωB97M-V": {"on_each_member's_sign": {"agree": 3, "disagree": 0}, "on_each_pair's_order": {"agree": 2, "disagree": 0, "too_close_to_tell": 1}, "mean_difference": 20.3, "mean_absolute_difference_as_percent_of_the_mean_size": 20.6, "mean_absolute_difference_in_changes_between_members_as_percent_of_their_mean_size": 8.1}, "ωB97M-V in C-PCM against ωB97M-V": {"on_each_member's_sign": {"agree": 3, "disagree": 0}, "on_each_pair's_order": {"agree": 2, "disagree": 0, "too_close_to_tell": 1}, "mean_difference": 16.1, "mean_absolute_difference_as_percent_of_the_mean_size": 16.3, "mean_absolute_difference_in_changes_between_members_as_percent_of_their_mean_size": 41.5}}}, {"quantity": "the path's highest free energy above the separate reactants at 25 °C, in kJ/mol", "methods_and_checks": ["Each cluster is a free molecule, whose name gives the bond that breaks after a dash, or as atoms 1 and 2 of its SMILES, and one step's rate isn't a film's etch rate. The functionals' values are def2-TZVPD single points by PySCF 2.15.1, in SMD water unless another continuum is named, on B3LYP-D4's structures, which a learned potential proposed, and with B3LYP-D4's vibrations. Any CCSD(T) is Psi4 1.11's DLPNO, with MP2's correction to the basis limit and ωB97M-V's solvation. The separate reactants are the cluster alone, and the etchant with its waters, each at 1 mol/L but for water, which is pure. Every method's barrier is along the path whose top is the lowest found by ωB97M-V, though it may start from a minimum beside that path, and every method's highest free energy is on that same path, which needn't be the lowest by the other methods. These calculations missed their check against measurements. ωB97M-V's barriers are 13 kJ/mol (17%) off on average for molecules in water, and order 49 of 53 clearly different pairs rightly, but its differences are about as far off as the measured ones are large. Against films' etch rates it's 27 kJ/mol (30%) off for Si, Ge and their compounds, and 44 (54%) too low for metals' oxides. It orders only 24 of 35 clear pairs of films rightly, and wrongly makes nitride faster than silica in dilute HF, and Ge slower than Si in H₂O₂.", "In our oxidations by peroxides, ωB97M-V is on average 14 kJ/mol (about 12% of the barrier) above CCSD(T) at 100 highest saddles whose O–O is over 1.7 Å, by up to 49, but on average level with it at 292 shorter ones. So a barrier with a long O–O is probably too high, and its choice between two mechanisms with unlike O–O lengths is unreliable.", "The products' complex is the lowest oxidised form that was found, which may lie further steps beyond the last saddle."], "members": [{"member": "SiH–Si at a corner of a ten-atom cage cut from silicon and capped with H, as on a (111) face", "ωB97M-V": 121.4, "PBE0-D3(BJ)": 106.0, "r²SCAN-D4": 77.2, "LC-ωPBE-D3(BJ)": 142.5, "ωB97M-V in C-PCM": 140.1}, {"member": "Si(OH)–Si at a corner of a ten-atom cage cut from silicon and capped with H, as on a (111) face", "ωB97M-V": 88.8, "PBE0-D3(BJ)": 81.4, "r²SCAN-D4": 65.6, "LC-ωPBE-D3(BJ)": 110.2, "ωB97M-V in C-PCM": 96.1}, {"member": "SiF–Si at a corner of a ten-atom cage cut from silicon and capped with H, as on a (111) face", "ωB97M-V": 85.5, "PBE0-D3(BJ)": 74.7, "r²SCAN-D4": 62.8, "LC-ωPBE-D3(BJ)": 104.0, "ωB97M-V in C-PCM": 107.7}], "agreement": {"margin": 4.0, "all methods": {"on_each_member's_sign": {"agree": 3, "disagree": 0}, "on_each_pair's_order": {"agree": 2, "disagree": 1}}, "PBE0-D3(BJ) against ωB97M-V": {"on_each_member's_sign": {"agree": 3, "disagree": 0}, "on_each_pair's_order": {"agree": 2, "disagree": 0, "too_close_to_tell": 1}, "mean_difference": -11.2, "mean_absolute_difference_as_percent_of_the_mean_size": 11.4, "mean_absolute_difference_in_changes_between_members_as_percent_of_their_mean_size": 22.3}, "r²SCAN-D4 against ωB97M-V": {"on_each_member's_sign": {"agree": 3, "disagree": 0}, "on_each_pair's_order": {"agree": 2, "disagree": 0, "too_close_to_tell": 1}, "mean_difference": -30.0, "mean_absolute_difference_as_percent_of_the_mean_size": 30.5, "mean_absolute_difference_in_changes_between_members_as_percent_of_their_mean_size": 59.9}, "LC-ωPBE-D3(BJ) against ωB97M-V": {"on_each_member's_sign": {"agree": 3, "disagree": 0}, "on_each_pair's_order": {"agree": 2, "disagree": 0, "too_close_to_tell": 1}, "mean_difference": 20.3, "mean_absolute_difference_as_percent_of_the_mean_size": 20.6, "mean_absolute_difference_in_changes_between_members_as_percent_of_their_mean_size": 8.1}, "ωB97M-V in C-PCM against ωB97M-V": {"on_each_member's_sign": {"agree": 3, "disagree": 0}, "on_each_pair's_order": {"agree": 2, "disagree": 0, "too_close_to_tell": 1}, "mean_difference": 16.1, "mean_absolute_difference_as_percent_of_the_mean_size": 16.3, "mean_absolute_difference_in_changes_between_members_as_percent_of_their_mean_size": 41.5}}}, {"quantity": "the free energy of the whole reaction with the neutral reagent, between separate molecules with no explicit water at 25 °C, in kJ/mol", "methods_and_checks": ["Each cluster is a free molecule, whose name gives the bond that breaks after a dash, or as atoms 1 and 2 of its SMILES, and one step's rate isn't a film's etch rate. The functionals' values are def2-TZVPD single points by PySCF 2.15.1, in SMD water unless another continuum is named, on B3LYP-D4's structures, which a learned potential proposed, and with B3LYP-D4's vibrations. Any CCSD(T) is Psi4 1.11's DLPNO, with MP2's correction to the basis limit and ωB97M-V's solvation. The separate reactants are the cluster alone, and the etchant with its waters, each at 1 mol/L but for water, which is pure.", "Against eight measured equilibria, ωB97M-V's net reactions are 28 kJ/mol (109%) too favourable for the four in which HF replaces a borate's OH, and 6 (47%) off on average for the rest."], "members": [{"member": "SiH–Si at a corner of a ten-atom cage cut from silicon and capped with H, as on a (111) face", "ωB97M-V": -466.8, "PBE0-D3(BJ)": -439.4, "r²SCAN-D4": -446.8, "LC-ωPBE-D3(BJ)": -456.5, "CCSD(T)": -468.9, "ωB97M-V in C-PCM": -466.9}, {"member": "Si(OH)–Si at a corner of a ten-atom cage cut from silicon and capped with H, as on a (111) face", "ωB97M-V": -502.6, "PBE0-D3(BJ)": -473.6, "r²SCAN-D4": -481.6, "LC-ωPBE-D3(BJ)": -492.4, "CCSD(T)": -505.4, "ωB97M-V in C-PCM": -503.0}, {"member": "SiF–Si at a corner of a ten-atom cage cut from silicon and capped with H, as on a (111) face", "ωB97M-V": -502.9, "PBE0-D3(BJ)": -474.5, "r²SCAN-D4": -482.7, "LC-ωPBE-D3(BJ)": -492.8, "CCSD(T)": -506.5, "ωB97M-V in C-PCM": -503.2}], "agreement": {"margin": 4.0, "all methods": {"on_each_member's_sign": {"agree": 3, "disagree": 0}, "on_each_pair's_order": {"agree": 2, "disagree": 0, "too_close_to_tell": 1}}, "PBE0-D3(BJ) against ωB97M-V": {"on_each_member's_sign": {"agree": 3, "disagree": 0}, "on_each_pair's_order": {"agree": 2, "disagree": 0, "too_close_to_tell": 1}, "mean_difference": 28.3, "mean_absolute_difference_as_percent_of_the_mean_size": 5.8, "mean_absolute_difference_in_changes_between_members_as_percent_of_their_mean_size": 4.4}, "r²SCAN-D4 against ωB97M-V": {"on_each_member's_sign": {"agree": 3, "disagree": 0}, "on_each_pair's_order": {"agree": 2, "disagree": 0, "too_close_to_tell": 1}, "mean_difference": 20.4, "mean_absolute_difference_as_percent_of_the_mean_size": 4.2, "mean_absolute_difference_in_changes_between_members_as_percent_of_their_mean_size": 2.8}, "LC-ωPBE-D3(BJ) against ωB97M-V": {"on_each_member's_sign": {"agree": 3, "disagree": 0}, "on_each_pair's_order": {"agree": 2, "disagree": 0, "too_close_to_tell": 1}, "mean_difference": 10.2, "mean_absolute_difference_as_percent_of_the_mean_size": 2.1, "mean_absolute_difference_in_changes_between_members_as_percent_of_their_mean_size": 0.6}, "CCSD(T) against ωB97M-V": {"on_each_member's_sign": {"agree": 3, "disagree": 0}, "on_each_pair's_order": {"agree": 2, "disagree": 0, "too_close_to_tell": 1}, "mean_difference": -2.83, "mean_absolute_difference_as_percent_of_the_mean_size": 0.6, "mean_absolute_difference_in_changes_between_members_as_percent_of_their_mean_size": 4.2}, "ωB97M-V in C-PCM against ωB97M-V": {"on_each_member's_sign": {"agree": 3, "disagree": 0}, "on_each_pair's_order": {"agree": 2, "disagree": 0, "too_close_to_tell": 1}, "mean_difference": -0.267, "mean_absolute_difference_as_percent_of_the_mean_size": 0.1, "mean_absolute_difference_in_changes_between_members_as_percent_of_their_mean_size": 0.8}}}]}